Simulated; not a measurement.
{"formula": "Sc5Rh2Ga5", "space_group": "Immm", "property": "optical response and colour of a metal", "method": {"name": "r²SCAN", "program": "dft", "known_error": "In our tests on 21 metals, its reflectance near 633 nm missed the measured one by 4 percentage points in the median, but by 19 to 28 in copper, TiN and AuAl₂, and in an earlier test by 38 in VN."}, "notes": ["The spectrum is that of independent particles, without local fields or spin–orbit coupling. The free electrons' damping isn't calculated, but taken as 0.1 eV. The transitions between bands are smeared by 0.1 eV, and their lifetimes, which would smooth peaks and dips, are left out.", "A reflectance is a flat surface's at normal incidence, and the colour is that of its mirror reflection in daylight. They and ε are means over polarisations. The film is free-standing and has that mean ε, and the sunlight is AM1.5G. The sphere is far smaller than the wavelength, and a value for a range is a mean over photon energy.", "The lowest plasmon is taken as the first energy at which ε₁ rises through zero with an ε₂ under 2, or under 5 if that zero is sharp. The strongest peak of energy loss can lie far higher. Over 8 eV ε₁ often grazes zero, so the plasmon can be many eV wide, and another zero could have counted. Its energy hasn't been tested against measurement."], "values": {"unscreened_plasma_energy_of_free_electrons_eV": 2.33, "least_unscreened_plasma_energy_over_polarisations_eV": 1.93, "polarisation_of_plasmon_and_onset": "along b", "lowest_plasmon_eV": 14.34, "interband_onset_eV": null, "reflectance_percent": {"450 nm": 51, "550 nm": 51, "633 nm": 50, "650 nm": 50}, "permittivity_at_633_nm": {"ε1": 3.7, "ε2": 19}, "interband_ε2": {"0.5 eV": 37, "0.75 eV": 33, "1 eV": 33, "1.25 eV": 26, "1.5 eV": 25, "2 eV": 19, "3 eV": 13, "5 eV": 9.8}, "colour_CIELAB": {"L*": 76, "a*": 0, "b*": 0, "C*": 0}, "sunlight_absorbed_by_an_opaque_piece_percent": 46, "daylight_through_a_10_nm_film_percent": 24, "width_of_hyperbolic_range_eV": 0.0, "absorption_of_a_small_sphere_in_water_um2_per_um3": {"400 to 700 nm": 14, "700 to 1350 nm": 5.2}, "mean_interband_ε2_from_800_to_2500_nm": 30}, "structure": {"cell": {"a": 4.384, "b": 8.76, "c": 11.235}, "sites": [["Sc", "2a", 0, 0, 0], ["Sc", "8l", 0, 0.3123, 0.1483], ["Rh", "4j", 0.5, 0, 0.1538], ["Ga", "2c", 0.5, 0.5, 0], ["Ga", "4h", 0, 0.2888, 0.5], ["Ga", "4i", 0, 0, 0.2612]], "relaxed_in": "r²SCAN", "starting_structure": "a calculated one from the Alexandria database"}, "ground_state": {"method": "r²SCAN", "program": "dft", "energy_above_hull_meV_per_atom": 35, "magnetic_order": "none"}, "notes_on_the_results": {"notes": ["The free electrons' plasma energy is 2.33 eV (1.9 along a, 2.8 along b and 2.2 along c). The plasmon is given for light polarised along b, where the crystal conducts best. That polarisation's ε₁ first rises through zero at 0.71 eV, but with an ε₂ of 32 that is too damped to count as a plasmon. The lowest zero that is sharp, or has little loss, is the plasmon at 14.34 eV.", "For light polarised along b, the ε₂ of the transitions between bands is already over 1 at 0.3 eV, the lowest energy that is looked at, so no onset is given. A clear window, in which it stays under 1 just above the plasmon, is looked for only where the plasmon lies under 5 eV.", "At 633 nm, by axis, ε is 9.9 + 16i along a, 2.0 + 18i along b and −0.84 + 22i along c. Depending on the polarisation, it reflects 45% along a, 50% along b and 56% along c, a contrast of 11 points.", "The absorption of a small sphere of it in water has no strong, clear peak between 0.5 and 5 eV, but rises to 52 μm² per μm³ by 5 eV. The sphere's plasmon needs ε₁ near −3.5 and a small ε₂.", "From 2.37 eV to 4.84 eV, ε₁ is negative for one polarisation and positive for another, and that is the widest of several such stretches. But to count as hyperbolic it has to be larger in size than ε₂ in both, and no such range is 0.05 eV wide. Within that stretch it comes nearest at 2.95 eV, where ε is −1.0 + 16i along a, 2.5 + 11i along b and −3.3 + 14i along c."]}, "run_times": {"this_property": ["r²SCAN single point with independent-particle optics (12 atoms, 288 k-points, 144-point k-mesh for the optics, 177 bands, k·p interpolation between the k-points): 2.2 min on 4 vCPUs (AMD EPYC)."]}}